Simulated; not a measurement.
{"formula": "C5H5O4Cl", "space_group": "P-1", "property": "Bader charges", "method": {"name": "r²SCAN+rVV10, with Bader's analysis of the density", "program": "our DFT code", "known_error": "In our tests on over 100 crystals, our DFT code's and VASP's mean charges of an element differed by 0.01 e in the median, and by about 0.3 e at most, in perchlorates, where our DFT code's match a calculation with all the electrons."}, "notes": ["Sites are numbered by element in the order of the structure's list, and are given only where an element's atoms differ by 0.05 e or more.", "A Bader charge is not an oxidation state: in a salt it's usually smaller, and in an alloy it also counts how the atoms share the space.", "Our own script averages the atoms' charges, and gives any maximum of the density on a bond between two like atoms of a non-metal or metalloid to those atoms.", "The remaining notes are on the crystal's structure and ground state.", "In a crystal of molecules, the gap in r²SCAN+rVV10 was typically 35 to 45% narrower than by G₀W₀ in our tests."], "values": {"mean_charges_e": {"C": 0.7, "H": 0.33, "O": -1.24, "Cl": -0.2}, "charges_of_unlike_sites_e": {"C1": 0.04, "C2": 0.06, "C3": 0.03, "C4": 1.64, "C5": 1.72, "H1": 0.1, "H2": 0.13, "H3": 0.11, "H4": 0.66, "H5": 0.66}, "mean_basin_volumes_Å3": {"C": 7.4, "H": 4.4, "O": 16.8, "Cl": 29.2}}, "structure": {"cell": {"a": 6.695, "b": 6.772, "c": 7.283, "alpha": 88.75, "beta": 75.66, "gamma": 81.61}, "sites": [["C", "2i", 0.0271, 0.2259, 0.1779], ["C", "2i", 0.0271, 0.7358, 0.986], ["C", "2i", 0.1063, 0.7223, 0.6271], ["C", "2i", 0.2324, 0.6332, 0.9929], ["C", "2i", 0.2851, 0.8422, 0.5759], ["H", "2i", 0.0157, 0.7553, 0.5212], ["H", "2i", 0.0809, 0.2165, 0.8805], ["H", "2i", 0.1702, 0.5642, 0.6148], ["H", "2i", 0.3977, 0.5304, 0.1612], ["H", "2i", 0.4445, 0.1508, 0.5818], ["O", "2i", 0.2517, 0.5987, 0.1669], ["O", "2i", 0.2702, 0.0116, 0.6413], ["O", "2i", 0.3736, 0.5837, 0.8501], ["O", "2i", 0.4477, 0.7552, 0.4524], ["Cl", "2i", 0.2738, 0.1013, 0.1671]], "relaxed_in": "r²SCAN+rVV10", "starting_structure": "a measured one from the Crystallography Open Database"}, "ground_state": {"method": "r²SCAN+rVV10", "program": "our DFT code", "energy_above_hull_meV_per_atom": 188, "magnetic_order": "none"}, "notes_on_the_results": {"notes": ["The remaining notes are on the crystal's structure and ground state.", "Its volume ends 7% smaller than in the measured structure from which it began. The calculation leaves out thermal and zero-point expansion."]}, "run_times": {"this_property": ["Our DFT code, r²SCAN+rVV10 single point with Bader charges (30 atoms, 144 k-points): 14 s on 16 vCPUs (AMD EPYC)."]}}